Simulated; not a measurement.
{"formula": "Ba2AuTe3", "space_group": "Cmcm", "property": "band gap", "method": {"name": "HSE06, without phonons or spin–orbit coupling, but for the values that name the coupling", "program": "dft", "known_error": "In our tests HSE06 closed several narrow gaps, of up to 0.3 eV, and an optical one of 0.75 eV. A zero can also be false where the real crystal has a lower symmetry."}, "notes": ["The calculation keeps the crystal's symmetry, so it could miss a gap that needs orbitals or charges to order, or atoms to pair."], "structure": {"cell": {"a": 4.77, "b": 13.627, "c": 13.342}, "sites": [["Ba", "4a", 0, 0, 0], ["Ba", "4c", 0, 0.252, 0.25], ["Au", "4c", 0, 0.5423, 0.25], ["Te", "4c", 0, 0.944, 0.25], ["Te", "8f", 0, 0.3335, 0.5809]], "relaxed_in": "r²SCAN+rVV10", "starting_structure": "a calculated one from the Alexandria database"}, "values": {"band_gap_eV": 0.0, "band_gap_with_spin_orbit_eV": 0.0}, "ground_state": {"method": "r²SCAN+rVV10", "program": "dft", "energy_above_hull_meV_per_atom": 111, "band_gap_eV": 0.0, "band_gap_with_spin_orbit_eV": 0.0, "magnetic_order": "none"}, "notes_on_the_results": {"notes": ["When HSE06 is made self-consistent with spin–orbit coupling, there is still no gap."]}, "run_times": {"this_property": ["HSE06 single point with band energies (12 atoms, 48 k-points, bands at 5 k-points): 29 s on 32 vCPUs (Intel Xeon).", "r²SCAN+SOC single point with band energies (12 atoms, 80 k-points, with a search for the band edges over many further k-points): 34 s on 16 vCPUs (Intel Xeon).", "HSE06+SOC single point with band energies (12 atoms, 48 k-points, bands at 3 k-points): 7.8 min on 16 vCPUs (Intel Xeon).", "r²SCAN single point (12 atoms, 24 k-points): 19 s on 4 vCPUs (Intel Xeon).", "r²SCAN single point (12 atoms, 216 k-points): 19 s on 16 vCPUs (Intel Xeon).", "r²SCAN single point with band energies (12 atoms, 96 k-points, bands at 130 k-points): 29 s on 16 vCPUs (Intel Xeon).", "Together these used 2.7 vCPU-hours."]}}